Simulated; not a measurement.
{"formula": "Cs2CoBr4Cl2", "space_group": "Immm", "property": "relaxed structure and formation energy", "method": {"name": "r²SCAN+U+rVV10 (U = 2.3 eV on Co)", "program": "dft", "known_error": "On oxides and halides with a U in our tests, it missed measured formation enthalpies by 0.03 eV per atom and volumes by 2% on average. Its competing phases and elements may have used any of our builds. Put on one zero, their energies agreed within 0.13 meV per atom in nine of ten, but about one magnetic run in fifty ended in another state."}, "notes": ["A learned potential took the relaxation's first steps, and DFT finished it. No distortion of lower symmetry was looked for, except any that an order of spins or orbitals brings, so the crystal may be unstable against one.", "The hull is built from a list of measured and predicted phases of these elements, in the same method. Most of those were relaxed by a learned potential and then loosely by DFT, which in a few left the potential's cell as it was.", "The energies of the metals with a U, and of O₂, F₂ and Cl₂, each have a shift that is fitted to measured formation enthalpies.", "The states at the Fermi level are averaged over about 0.1 eV.", "The formation energy is relative to bcc Cs, Co's fitted energy, solid Br₂ and Cl₂'s fitted energy.", "Our list of phases has no other structure of this formula, so none was compared.", "r²SCAN+U+rVV10 can choose the wrong magnetic order, or give one to a crystal that really has none.", "With a U, an order of the d orbitals can distort a crystal far more than it really does."], "caution": "Some of these results are doubtful; see the notes after them.", "structure": {"cell": {"a": 7.058, "b": 7.092, "c": 10.935}, "sites": [["Cs", "4i", 0, 0, 0.2493], ["Co", "2b", 0, 0.5, 0.5], ["Br", "8n", 0.2512, 0.2507, 0], ["Cl", "4j", 0.5, 0, 0.2087]], "relaxed_in": "r²SCAN+U+rVV10 (U = 2.3 eV on Co)", "before_relaxation": {"source": "a calculated one from the Alexandria database", "space_group": "I4/mmm", "cell": {"a": 7.292, "c": 11.503}, "sites": [["Cs", "4d", 0, 0.5, 0.25], ["Co", "2a", 0, 0, 0], ["Br", "8h", 0.2347, 0.2347, 0], ["Cl", "4e", 0, 0, 0.1967]]}}, "values": {"formation_energy_eV_per_atom": -1.198, "energy_above_hull_meV_per_atom": 126, "band_gap_eV": 0.0, "states_at_fermi_level_per_eV_per_atom": 0.32, "unenhanced_sommerfeld_coefficient_mJ_per_K2_per_mol_of_atoms": 0.74, "density_g_per_cm3": 4.34, "volume_Å3_per_atom": 30.41, "magnetic_order": "ferromagnetic", "kind_of_order_is_decided_in_this_method": true, "net_moment_μB_per_formula_unit": 1.18, "dimensions_of_bonding": 3, "is_polar": false, "nearest_neighbours_Å": {"Co–Cl": 2.28, "Co–Br": 2.5, "Cs–Cl": 3.56}, "neighbours": {"Cs": "4 Cl (2 at 3.56 and 2 at 3.58 Å) and 8 Br (4 at 3.70 and 4 at 3.71 Å) [CsCl₄Br₈ cuboctahedron]", "Co": "2 Cl at 2.28 Å and 4 Br at 2.50 Å [CoCl₂Br₄ octahedron]", "Br": "1 Co at 2.50 Å and 4 Cs (2 at 3.70 and 2 at 3.71 Å)", "Cl": "1 Co at 2.28 Å and 4 Cs (2 at 3.56 and 2 at 3.58 Å)"}, "lowest_mixture_of_other_formulas": [{"formula": "CsBr3", "space_group": "Pnma", "share_of_atoms": 0.444, "formation_energy_eV_per_atom": -1.102, "structure_is_from": "the Materials Project"}, {"formula": "CsCoCl3", "space_group": "P6_3/mmc", "share_of_atoms": 0.37, "formation_energy_eV_per_atom": -1.615, "structure_is_from": "the Materials Project"}, {"formula": "CsCoBr3", "space_group": "P6_3/mmc", "share_of_atoms": 0.185, "formation_energy_eV_per_atom": -1.277, "structure_is_by_analogy": true}], "energy_above_that_mixture_meV_per_atom": 126}, "notes_on_the_results": {"notes": ["The crystal's structure is within 0.1 Å of space group I4/mmm.", "The crystal's relaxation began in space group I4/mmm with 9 atoms in the primitive cell, and didn't keep that symmetry.", "Occupations of the d shells' natural orbitals, out of 1 for each spin, with U = 2.3 eV on Co: Co, majority 1.00 × 3, 0.90, 0.81 and minority 1.00 × 2, 0.29, 0.27, 0.07.", "The electrons with a U may settle in several states, and this is the lowest that a search found in this cell. The orbitals with a U have less symmetry than the starting structure, and the atoms were free to follow.", "The crystal comes out as a metal with its U, which suits insulators: a U favours moments, and an order of charges or orbitals that would open a gap can be missed."]}, "run_times": {"relaxation_and_ground_state": ["The learned potential PET-OMat, first guess at the structure, which DFT may not use (9 atoms): 12 s on 4 vCPUs (AMD EPYC).", "r²SCAN+U+rVV10 single point, 12 runs (9 atoms): from 8 s (24 k-points, spin-polarised, light settings) to 2.8 min (48 k-points, spin-polarised) on 4 vCPUs (Intel Xeon), summing to 8.5 min.", "r²SCAN+U+rVV10 single point, 6 runs (spin-polarised): from 15 s (18 atoms, 32 k-points, light settings) to 1.9 min (36 atoms, 96 k-points) on 16 vCPUs (Intel Xeon), summing to 3.5 min.", "r²SCAN+U+rVV10 search for the lowest filling of the orbitals, 3 runs (9 atoms, 2×2×2 k-mesh, spin-polarised, light settings): 51 s to 12 min each on 4 vCPUs (Intel Xeon), summing to 20 min.", "r²SCAN+U+rVV10 relaxation, 9 runs: from 26 s (9 atoms, 384 k-points, 5 steps) to 2.6 min (36 atoms, 48 k-points, spin-polarised, 5 steps) on 16 vCPUs (Intel Xeon), summing to 11 min.", "r²SCAN+U+rVV10 single point with band energies, 2 runs (9 atoms, 384 k-points, spin-polarised): 23 s (bands at 33 k-points) and 43 s (bands at 218 k-points) on 16 vCPUs (Intel Xeon).", "Together these used 6.0 vCPU-hours."]}}